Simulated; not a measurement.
{"formula": "C17H17N3O2", "space_group": "Pc", "property": "band gap", "method": {"name": "HSE06, without phonons or spin–orbit coupling, but for the values that name the coupling", "program": "dft", "known_error": ""}, "notes": ["Coordinates of k are in the reciprocal axes of the conventional cell."], "structure": {"cell": {"a": 9.707, "b": 7.428, "c": 10.902, "beta": 117.21}, "sites": [["C", "2a", 0, 0.0357, 0], ["C", "2a", 0.0194, 0.0861, 0.6042], ["C", "2a", 0.1952, 0.3251, 0.2973], ["C", "2a", 0.2599, 0.2833, 0.4368], ["C", "2a", 0.2897, 0.3494, 0.2337], ["C", "2a", 0.3902, 0.2273, 0.9602], ["C", "2a", 0.4142, 0.227, 0.7415], ["C", "2a", 0.4206, 0.2665, 0.5146], ["C", "2a", 0.4496, 0.332, 0.3102], ["C", "2a", 0.4803, 0.196, 0.8824], ["C", "2a", 0.4978, 0.2219, 0.6643], ["C", "2a", 0.5145, 0.2917, 0.4495], ["C", "2a", 0.7765, 0.2477, 0.1828], ["C", "2a", 0.8607, 0.1943, 0.329], ["C", "2a", 0.8843, 0.3203, 0.435], ["C", "2a", 0.9198, 0.0194, 0.3644], ["C", "2a", 0.9615, 0.259, 0.5731], ["H", "2a", 0.0462, 0.1708, 0.0242], ["H", "2a", 0.0827, 0.0443, 0.7111], ["H", "2a", 0.0706, 0.339, 0.2384], ["H", "2a", 0.1842, 0.2619, 0.4838], ["H", "2a", 0.239, 0.3846, 0.1251], ["H", "2a", 0.2701, 0.2575, 0.8894], ["H", "2a", 0.2944, 0.2681, 0.6926], ["H", "2a", 0.3951, 0.1124, 0.0245], ["H", "2a", 0.4397, 0.3434, 0.0282], ["H", "2a", 0.5245, 0.3536, 0.2622], ["H", "2a", 0.6391, 0.2829, 0.5104], ["H", "2a", 0.6816, -0.0104, 0.1288], ["H", "2a", 0.6914, 0.1279, 0.9007], ["H", "2a", 0.781, 0.462, 0.8115], ["H", "2a", 0.8134, 0.4438, 0.9813], ["H", "2a", 0.9025, 0.0748, 0.7831], ["H", "2a", 0.9758, 0.3531, 0.6543], ["O", "2a", 0.6405, 0.1827, 0.7192], ["O", "2a", 0.7767, 0.4033, 0.142], ["N", "2a", 0.6281, 0.1426, 0.9537], ["N", "2a", 0.6974, 0.1128, 0.0937], ["N", "2a", 0.8371, 0.4946, 0.41]], "relaxed_in": "r²SCAN+rVV10", "starting_structure": "a measured one from the Crystallography Open Database"}, "values": {"band_gap_eV": 3.11, "gap_type": "direct", "valence_top_at": "Γ", "conduction_bottom_at": "Γ", "least_direct_gap_eV": 3.11, "band_gap_with_spin_orbit_eV": 3.11}, "ground_state": {"method": "r²SCAN+rVV10", "program": "dft", "energy_above_hull_meV_per_atom": 187, "band_gap_eV": 2.37, "magnetic_order": "none"}, "notes_on_the_results": {"notes": ["The valence bands are as high at the zone-boundary point k = (0.5, 0, 0), to within 0.01 eV.", "Spin–orbit coupling doesn't change the gap in r²SCAN on this structure, and so is taken not to change HSE06's.", "The remaining notes are on the crystal's structure and ground state.", "Its volume ends 5% smaller than in the measured structure from which it began. The calculation leaves out thermal and zero-point expansion."]}, "run_times": {"this_property": ["HSE06 single point with band energies (78 atoms, 20 k-points, bands at 6 k-points): 99 s on 32 vCPUs (Intel Xeon).", "r²SCAN single point, 2 runs (78 atoms): 16 s (16 k-points) and 43 s (64 k-points) on 16 vCPUs (Intel Xeon).", "r²SCAN single point with band energies, 2 runs (78 atoms, 16 k-points): 42 s (bands at 23 k-points) and 65 s (bands at 57 k-points) on 16 vCPUs (Intel Xeon).", "r²SCAN+SOC single point with band energies (78 atoms, 16 k-points, with a search for the band edges over many further k-points): 1.9 min on 16 vCPUs (AMD EPYC).", "Together these used 2.1 vCPU-hours.", "Of these, the runs added for a study of the band edges with spin–orbit coupling (methods run: r²SCAN, r²SCAN+SOC) used 74 vCPU-minutes.", "A calculation may also rest on runs that weren't added for it."]}}